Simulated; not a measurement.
{"formula": "Rb2HgI2F2", "space_group": "I4/mmm", "property": "spin–orbit splittings at the band edges", "method": {"name": "r²SCAN with spin–orbit coupling", "program": "dft", "known_error": "In our tests on 11 semiconductors with no atom heavier than tellurium, r²SCAN's split-off energies were typically 5% under the measured ones (in Carrier and Wei, arXiv:cond-mat/0403409), while its gaps are usually too narrow, and its spin splittings have had only one test against measurement (Sakano et al., arXiv:1205.3005)."}, "notes": ["The bands, and so the gap, were made self-consistent with spin–orbit coupling, with no atom moved.", "The crystal has an inversion, which with time reversal keeps every level twofold, so no band's spins are split.", "Coordinates of k are in the reciprocal axes of the conventional cell.", "The remaining notes are on the crystal's structure and ground state.", "The gap of a halide in r²SCAN+rVV10 is typically 25 to 35% too narrow, by our tests.", "With spin–orbit coupling a gap in r²SCAN+rVV10 is usually too narrow, so it needn't be nearer the real one than the gap without."], "values": {"r²SCAN_gap_without_the_coupling_eV": 2.33, "r²SCAN_gap_with_the_coupling_eV": 2.11, "valence_top_at": "zone-boundary point k = (0, 0, 1)", "conduction_bottom_at": "Γ", "valence_spin_splitting_meV": 0, "valence_spin_splitting_coefficient_α_eV_Å": 0, "conduction_spin_splitting_meV": 0, "conduction_spin_splitting_coefficient_α_eV_Å": 0}, "structure": {"cell": {"a": 4.913, "c": 16.689}, "sites": [["Rb", "4e", 0, 0, 0.3978], ["Hg", "2a", 0, 0, 0], ["I", "4e", 0, 0, 0.1665], ["F", "4c", 0, 0.5, 0]], "relaxed_in": "r²SCAN+rVV10", "starting_structure": "a calculated one from the Alexandria database"}, "ground_state": {"method": "r²SCAN+rVV10", "program": "dft", "energy_above_hull_meV_per_atom": 0, "magnetic_order": "none"}, "notes_on_the_results": {"notes": ["Without the coupling, the valence edge at the zone-boundary point k = (0.5, 0.5, 0.5) has three levels within 493 meV. With it, the second pair of levels there lies 451 meV lower than the first, and the third 641 meV lower. The closest fit to one threefold level has a split-off energy of 258 meV. That doesn't count as a value, since levels so far apart may be unrelated, and fit by chance.", "Without the coupling, the conduction edge isn't a threefold level that lies clear of the other bands, so it gets no split-off energy."]}, "run_times": {"this_property": ["r²SCAN single point, 2 runs (7 atoms): 7 s (243 k-points) and 9 s (75 k-points) on 4 vCPUs (Intel Xeon).", "r²SCAN single point with band energies, 2 runs (7 atoms, 75 k-points): 10 s (bands at 22 k-points) and 13 s (bands at 50 k-points) on 4 vCPUs (Intel Xeon).", "r²SCAN+SOC single point with band energies (7 atoms, 75 k-points, with a search for the band edges over many further k-points): 9 s on 16 vCPUs (Intel Xeon).", "Together these used 5.0 vCPU-minutes."]}}